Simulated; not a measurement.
{"formula": "NaAsSe2", "space_group": "Pc", "property": "orbital make-up of the electronic states", "method": {"name": "r²SCAN+rVV10, with Löwdin's projections of the states", "program": "our DFT code", "known_error": "In our tests on 61 crystals, our DFT code and VASP agreed within 0.05 eV on a centre and 1 point on a share nine times in ten, but another choice of orbitals often changes a share by 10 to 60% of itself, and typically moves a centre by 0.1 eV, or by 0.3 for an early metal's d and 0.7 for a metal's p."}, "notes": ["Our DFT code projects the states on free atoms' orbitals, made orthogonal by Löwdin's method, and our own script averages over energy, so counts and shares are approximate.", "A shell's centre is the mean energy of the middle 80% of its filled states, over all its element's atoms, and its marks are the means around their 10% and 90% points. Its count includes its share of the bonds, so a formally empty shell has one too.", "Energies are from the valence-band top, and states are counted down to −17 eV. A shell may have gaps between its marks, so its centre is a mean and needn't be a level. Weight in a distant band can pull a mark far out, and the centre too.", "The shares of the highest filled and the lowest empty state are means over any states that are degenerate with them. Those within 0.3 eV can differ, since a flatter band nearby can outweigh that state.", "The rest of the states lies in shells that aren't named, such as most elements' outer s, or in no orbital, as between the atoms. Most metals' empty p shells aren't projected on, so their neighbours' counts and shares take in part of that weight.", "These states are calculated without spin–orbit coupling, which would split Se 4p.", "The remaining notes are on the crystal's structure and ground state.", "The gap in r²SCAN+rVV10 is typically 20 to 30% too narrow, by our tests."], "structure": {"cell": {"a": 11.676, "b": 5.906, "c": 11.849, "beta": 90.71}, "sites": [["Na", "2a", 0, 0.003, 0], ["Na", "2a", 0.2439, 0.4865, 0.4927], ["Na", "2a", 0.5002, 0.0234, 0.4734], ["Na", "2a", 0.7409, 0.0273, 0.237], ["As", "2a", 0.2296, 0.0413, 0.7749], ["As", "2a", 0.4779, 0.407, 0.7401], ["As", "2a", 0.7316, 0.4268, 0.9641], ["As", "2a", 0.9801, 0.4852, 0.789], ["Se", "2a", 0.0146, 0.0835, 0.7495], ["Se", "2a", 0.2508, 0.015, 0.9711], ["Se", "2a", 0.2654, 0.449, 0.7423], ["Se", "2a", 0.4889, 0.0144, 0.723], ["Se", "2a", 0.516, 0.4747, 0.9411], ["Se", "2a", 0.7493, 0.0345, 0.9868], ["Se", "2a", 0.768, 0.4734, 0.7605], ["Se", "2a", 0.9901, 0.4951, 0.4854]], "relaxed_in": "r²SCAN+rVV10", "starting_structure": "a measured one from the Crystallography Open Database"}, "values": {"filled_shells": {"As 4s": {"electrons_per_atom": 1.8, "centre_eV": -10.25, "lower_mark_eV": -14.4, "upper_mark_eV": -3.3}, "As 4p": {"electrons_per_atom": 2.8, "centre_eV": null, "lower_mark_eV": null, "upper_mark_eV": -1.3}, "Se 4p": {"electrons_per_atom": 4.6, "centre_eV": -1.97, "lower_mark_eV": -5.1, "upper_mark_eV": -0.4}}, "shares_within_0.3_eV_of_the_valence_band_top_percent": {"Se 4p": 87, "As 4p": 6, "As 4s": 6, "the rest": 2}, "shares_within_0.3_eV_of_the_conduction_band_bottom_percent": {"As 4p": 48, "Se 4p": 37, "As 4s": 5, "the rest": 10}, "shares_of_the_highest_filled_state_percent": {"Se 4p": 84, "As 4s": 8, "As 4p": 6, "the rest": 1}, "shares_of_the_lowest_empty_state_percent": {"As 4p": 49, "Se 4p": 36, "As 4s": 6, "the rest": 9}}, "ground_state": {"method": "r²SCAN+rVV10", "program": "our DFT code", "energy_above_hull_meV_per_atom": 0, "magnetic_order": "none"}, "notes_on_the_results": {"notes": ["Part of As 4p lies far down, among the s bands, which pull its lower mark down to −10.4 eV, and can pull its centre too, which comes out at −3.78 eV, so neither is given as a value."]}, "run_times": {"this_property": ["Our DFT code, r²SCAN+rVV10 single point with density of states (32 atoms, 45 k-points, 250-point k-mesh for the density of states): 5.1 min on 16 vCPUs (AMD EPYC)."]}}